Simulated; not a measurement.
{"formula": "YN", "space_group": "Fm-3m", "property": "relaxed structure and ground state", "method": {"name": "r²SCAN0", "program": "dft", "in_general": "The crystal is relaxed with density functional theory in a plane-wave PAW code, using r²SCAN0, a hybrid of r²SCAN with a quarter of exact exchange, with spin. DFT starts from a learned potential's guess (PET-MAD or PET-OMat) where that lies near the starting structure, and from the starting structure too where the guess goes far. A few collinear magnetic orders are tried wherever a moment survives, and the relaxation keeps the starting symmetry unless such an order lowers it. All this is at 0 K, for perfectly ordered crystals, without zero-point energy, spin–orbit coupling, a Hubbard U or long-range dispersion forces. Here r²SCAN relaxes each crystal first and searches its magnetic orders. r²SCAN0 then relaxes it again on a coarser k-mesh, and its energy is corrected to the usual mesh by the change that r²SCAN shows between the two. In HSE06, where we tested it, that leaves an error of about 2 meV per atom in an insulator, and up to 20 in a metal. Where both functionals give a crystal no moments and a gap of over 0.15 eV, and r²SCAN shows that the coarser mesh displaces its structure, that is corrected in the same way."}, "values": {"volume_Å3_per_atom": 14.55, "density_g_per_cm3": 5.87, "formation_energy_eV_per_atom": -1.982, "band_gap_eV": 2.03, "least_direct_gap_eV": 2.49, "magnetic_order": "none"}, "structure": {"cell": {"a": 4.882}, "sites": [["Y", "4a", 0, 0, 0], ["N", "4b", 0.5, 0.5, 0.5]], "relaxed_in": "r²SCAN0", "starting_structure": "a measured one from the Crystallography Open Database", "before_relaxation": {"space_group": "Fm-3m", "cell": {"a": 4.894}, "sites": [["Y", "4a", 0, 0, 0], ["N", "4b", 0.5, 0.5, 0.5]]}}, "measured": ["Measured at an unlisted temperature: a = 4.894 Å (High Temperatures-High Pressures 22, 453, 1990; COD 1538753). The relaxed volume is 0.7% smaller."], "notes_on_the_results": {"notes": ["Relaxed YN: space group Fm-3m, 2 atoms in the primitive cell, 14.55 Å³ per atom, 5.87 g/cm³", "Neighbours: Y has 6 N at 2.44 Å and 12 Y at 3.45 Å [YN₆ octahedron]. N has 6 Y at 2.44 Å.", "Formation energy: −1.982 eV per atom, from hcp Y (space group P6_3/mmc, antiferromagnetic in the lowest state that our search found in r²SCAN0, unlike the real metal) and N₂ molecules.", "Magnetism: no moments.", "r²SCAN had relaxed the crystal to 14.67 Å³ per atom.", "Band gap (r²SCAN0): 2.03 eV, indirect, from Γ to X. The least direct gap is 2.49 eV, at X. On this structure r²SCAN's gap is 0.57 eV, and its least direct gap is 0.96 eV."]}, "run_times": {"this_calculation": ["r²SCAN single point, 5 runs (2 atoms): from 1 s (11×11×11 k-mesh) to 2 s (3,456 k-points) on 4 vCPUs (AMD EPYC), summing to 7 s.", "r²SCAN relaxation (2 atoms, 9×9×9 k-mesh, 4 steps): 4 s on 4 vCPUs (AMD EPYC).", "r²SCAN0 relaxation (2 atoms, 7×7×7 k-mesh, 4 steps): 14 s on 16 vCPUs (AMD EPYC).", "r²SCAN single point with band energies, 2 runs (2 atoms, 9×9×9 k-mesh): 1 s (bands at 5 k-points) and 2 s (bands at 145 k-points) on 4 vCPUs (AMD EPYC).", "r²SCAN0 single point (2 atoms, 8×8×8 k-mesh): 3 s on 16 vCPUs (AMD EPYC).", "Together these used 5.5 vCPU-minutes."]}}